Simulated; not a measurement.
{"material": "amorphous HfMgO₃ on Ge₇Sn", "family": "amorphous insulators on silicon, germanium and other cubic channels", "design": {"channel": "Ge7Sn", "host": "Mg", "guest": "Hf", "share": 0.5, "nitrogen": 0}, "what": "one periodic stack of amorphous HfMgO₃ and Ge₇Sn(001), with two interfaces", "formula": "Hf28Mg28Sn12Ge76O100", "method": "A stack is periodic, with two abrupt interfaces on Ge₇Sn(001), and has no native oxide, interlayer, hydrogen or fixed charge. The insulator has just enough extra anions to take the electrons of the faces' cut bonds. The channel is an unstrained, ordered cell of eight atoms, and not a random alloy. The insulator was melted and quenched between the faces by the learned potential PET-MAD, with every mass set to 25 u, under restraints that keep the channel whole, its back bonds free of anions, the anions apart and the film unpolarised. Then r²SCAN relaxed it for up to about eight steps at one k-point, with the channel's inner planes held, and lined up the two sides by the potentials at their atoms. The insulator's edges are medians over 6 cells of the glass alone, which PET-MAD quenched and r²SCAN relaxed. They are from PBE0 with 1/ε∞ of exact exchange, in one snapshot of PET-MAD's zero-point and 300 K vibrations. The channel's edges are HSE06's at r²SCAN's lattice, with the valence edge raised as spin–orbit coupling raises r²SCAN's. The code is our DFT code, but for the channel's lattice and spin–orbit shift and the glass's ε∞, which are VASP's.", "check_against_measurements": {"summary": "This method failed its check, against internal photoemission from one group on 12 channels and photoemission from seven groups on silicon. Between channels, a change in the insulator's conduction edge over the channel's valence edge was 0.68 eV off (root mean square), where 0.5 was allowed and predicting no change gives 0.70. A change of insulator was 0.69 eV off for electrons, against 0.64, and 0.87 for holes, against 0.92. Without silica, both were about twice as far off as predicting no change. Against internal photoemission, the conduction edges of insulators other than silica lay 0.5 eV too low on silicon, on average, and 0.5 eV too high on germanium. Barriers for holes were 0.7 eV too high on average, and Al₂O₃'s and HfO₂'s on silicon 0.9 to 2.3 eV too high. Nine of the alloy channels weren't compared, SiGe among them. The channel's gap, which the barrier for electrons subtracts, is unchecked, as are the density, the permittivity and the bonds.", "properties": {}}, "caveats": ["The potential feels no long-range field, and it sets where the ions near the interface end up, and so the interface's dipole. Melting eight pairs again in r²SCAN moved their mean barriers by up to 0.7 eV, and the standard errors leave that out.", "A stack has a gap if r²SCAN gives it over 0.3 eV at its one k-point. The others are averaged in, and the mean is unsound if they are the majority.", "By our own rule, a cell is partly crystallised if its cations' strongest Bragg peak is over half a perfect crystal's. Glassy ones have 0.15 to 0.4 of it, and some lie between.", "The hybrid's gaps of these glasses can miss those of real films by about 2 eV either way. Silica's is 9.9 eV against a measured 8.9 (Afanas'ev and Stesmans, 2000)."], "caution": "Some of these results are doubtful; see the notes after them.", "this_stack": {"electron_barrier_ev": 3.517, "hole_barrier_ev": 2.63, "r2scan_gap_at_one_k_point_ev": 0.563}, "mean_of_all_stacks": {"electron_barrier_ev": 3.295, "hole_barrier_ev": 2.852, "percent_with_a_gap": 80.0}, "partly_crystallised": false, "strongest_bragg_peak_of_the_cations": 0.173, "mean_atom_of_the_channel_faces": {"bonds_to_insulator_anions": 2.0, "bonds_to_insulator_cations": 0.125, "bonds_along_the_face": 0.0, "share_with_under_four_bonds": 0.0}, "largest_force_left_ev_angstrom": 0.893, "quench_ps": 13.8, "structure_from_learned_potential": {"lattice_angstrom": [[11.592, 0.0, 0.0], [0.0, 11.592, 0.0], [0.0, 0.0, 32.172]], "sites_fractional": [["Ge", 0.0164, 0.9986, 0.4472], ["Ge", 0.2107, 0.224, 0.4597], ["Ge", 0.0297, 0.5036, 0.449], ["Ge", 0.2225, 0.7214, 0.4485], ["Ge", 0.5311, 0.0237, 0.4577], ["Ge", 0.7228, 0.241, 0.4565], ["Ge", 0.5246, 0.5131, 0.4634], ["Ge", 0.7208, 0.7301, 0.4576], ["Ge", 0.1322, 0.3661, 0.4058], ["Sn", 0.372, 0.1266, 0.4126], ["Ge", 0.1245, 0.8658, 0.4032], ["Sn", 0.384, 0.6133, 0.4088], ["Ge", 0.6213, 0.3798, 0.4107], ["Sn", 0.8692, 0.1285, 0.4087], ["Ge", 0.6256, 0.8757, 0.4105], ["Sn", 0.8757, 0.6275, 0.4101], ["Ge", 0.0009, 0.2532, 0.3609], ["Ge", 0.2499, 0.9959, 0.3618], ["Ge", 0.9986, 0.7509, 0.3593], ["Ge", 0.2504, 0.4921, 0.3607], ["Ge", 0.5009, 0.2556, 0.3635], ["Ge", 0.7458, 0.9942, 0.3619], ["Ge", 0.5033, 0.7556, 0.3626], ["Ge", 0.747, 0.4958, 0.363], ["Ge", 0.125, 0.125, 0.3168], ["Ge", 0.375, 0.375, 0.3168], ["Ge", 0.125, 0.625, 0.3168], ["Ge", 0.375, 0.875, 0.3168], ["Ge", 0.625, 0.125, 0.3168], ["Ge", 0.875, 0.375, 0.3168], ["Ge", 0.625, 0.625, 0.3168], ["Ge", 0.875, 0.875, 0.3168], ["Ge", 0.0041, 0.9959, 0.2732], ["Ge", 0.2459, 0.2541, 0.2732], ["Ge", 0.0041, 0.4959, 0.2732], ["Ge", 0.2459, 0.7541, 0.2732], ["Ge", 0.5041, 0.9959, 0.2732], ["Ge", 0.7459, 0.2541, 0.2732], ["Ge", 0.5041, 0.4959, 0.2732], ["Ge", 0.7459, 0.7541, 0.2732], ["Ge", 0.125, 0.375, 0.2267], ["Sn", 0.375, 0.125, 0.2267], ["Ge", 0.125, 0.875, 0.2267], ["Sn", 0.375, 0.625, 0.2267], ["Ge", 0.625, 0.375, 0.2267], ["Sn", 0.875, 0.125, 0.2267], ["Ge", 0.625, 0.875, 0.2267], ["Sn", 0.875, 0.625, 0.2267], ["Ge", 0.0041, 0.2541, 0.1802], ["Ge", 0.2459, 0.9959, 0.1802], ["Ge", 0.0041, 0.7541, 0.1802], ["Ge", 0.2459, 0.4959, 0.1802], ["Ge", 0.5041, 0.2541, 0.1802], ["Ge", 0.7459, 0.9959, 0.1802], ["Ge", 0.5041, 0.7541, 0.1802], ["Ge", 0.7459, 0.4959, 0.1802], ["Ge", 0.125, 0.125, 0.1366], ["Ge", 0.375, 0.375, 0.1366], ["Ge", 0.125, 0.625, 0.1366], ["Ge", 0.375, 0.875, 0.1366], ["Ge", 0.625, 0.125, 0.1366], ["Ge", 0.875, 0.375, 0.1366], ["Ge", 0.625, 0.625, 0.1366], ["Ge", 0.875, 0.875, 0.1366], ["Ge", 0.0047, 0.9967, 0.0929], ["Ge", 0.2532, 0.2484, 0.0927], ["Ge", 0.0094, 0.4954, 0.0908], ["Ge", 0.2542, 0.7432, 0.0912], ["Ge", 0.4989, 0.9998, 0.0935], ["Ge", 0.7486, 0.2519, 0.0931], ["Ge", 0.5061, 0.4997, 0.0908], ["Ge", 0.7446, 0.7491, 0.0921], ["Ge", 0.1507, 0.3798, 0.0462], ["Sn", 0.3753, 0.1211, 0.042], ["Ge", 0.1305, 0.871, 0.0503], ["Sn", 0.3816, 0.6187, 0.0373], ["Ge", 0.6265, 0.3709, 0.047], ["Sn", 0.875, 0.1243, 0.0453], ["Ge", 0.6042, 0.8645, 0.05], ["Sn", 0.8685, 0.6154, 0.0436], ["Ge", 0.0108, 0.2699, 0.0063], ["Ge", 0.2455, 0.9773, 0.9987], ["Ge", 0.99, 0.7715, 0.0058], ["Ge", 0.3037, 0.4459, 0.9898], ["Ge", 0.5167, 0.2504, 0.9983], ["Ge", 0.743, 0.9701, 0.0086], ["Ge", 0.4696, 0.7909, 0.9926], ["Ge", 0.7671, 0.4586, 0.996], ["Hf", 0.8714, 0.6322, 0.685], ["O", 0.8788, 0.7585, 0.5839], ["Mg", 0.0667, 0.9076, 0.6958], ["O", 0.8318, 0.4967, 0.6492], ["O", 0.8446, 0.4379, 0.8664], ["Hf", 0.1336, 0.2872, 0.8392], ["O", 0.49, 0.1973, 0.6852], ["O", 0.7846, 0.5996, 0.7384], ["Hf", 0.3818, 0.5524, 0.7562], ["Mg", 0.4571, 0.5632, 0.6697], ["O", 0.9965, 0.199, 0.5516], ["Mg", 0.1871, 0.5813, 0.9], ["O", 0.0077, 0.3286, 0.7001], ["Hf", 0.9301, 0.3884, 0.9213], ["Mg", 0.8718, 0.3263, 0.6605], ["O", 0.9241, 0.1574, 0.6485], ["O", 0.7622, 0.7816, 0.5062], ["O", 0.9712, 0.9714, 0.5762], ["Hf", 0.1034, 0.1928, 0.6579], ["O", 0.3035, 0.4074, 0.5808], ["O", 0.6615, 0.0504, 0.7257], ["O", 0.3793, 0.3835, 0.7447], ["O", 0.4651, 0.4165, 0.6438], ["O", 0.7334, 0.7392, 0.6738], ["O", 0.082, 0.3337, 0.6248], ["Hf", 0.906, 0.3639, 0.5372], ["Mg", 0.1022, 0.4521, 0.6741], ["O", 0.642, 0.8256, 0.5842], ["O", 0.8893, 0.0796, 0.9323], ["Mg", 0.7205, 0.4664, 0.6009], ["O", 0.4101, 0.3378, 0.9698], ["O", 0.1224, 0.0968, 0.4707], ["O", 0.4645, 0.2467, 0.8594], ["O", 0.9755, 0.2606, 0.8813], ["Mg", 0.8568, 0.8957, 0.5338], ["O", 0.3534, 0.8836, 0.9765], ["O", 0.8918, 0.6786, 0.8223], ["O", 0.4219, 0.9066, 0.5818], ["Hf", 0.8935, 0.9036, 0.9327], ["O", 0.7723, 0.9991, 0.6304], ["Hf", 0.1719, 0.3116, 0.5699], ["O", 0.0124, 0.5633, 0.7173], ["O", 0.5141, 0.4842, 0.8957], ["O", 0.7532, 0.1478, 0.8028], ["O", 0.3496, 0.63, 0.5734], ["O", 0.0387, 0.5018, 0.9057], ["O", 0.0145, 0.4076, 0.812], ["Hf", 0.5995, 0.1522, 0.8399], ["Mg", 0.3804, 0.3247, 0.6873], ["Mg", 0.3385, 0.8983, 0.528], ["O", 0.0097, 0.7773, 0.9518], ["Mg", 0.9901, 0.5749, 0.5836], ["O", 0.117, 0.0073, 0.6483], ["Hf", 0.4886, 0.8531, 0.7953], ["O", 0.9958, 0.1825, 0.8088], ["Mg", 0.9792, 0.5469, 0.8479], ["O", 0.7599, 0.2933, 0.5061], ["Hf", 0.4773, 0.0438, 0.7101], ["Hf", 0.3941, 0.3176, 0.807], ["Mg", 0.2279, 0.9364, 0.765], ["O", 0.5712, 0.9999, 0.8071], ["Mg", 0.7204, 0.9652, 0.7802], ["O", 0.7223, 0.2527, 0.6827], ["O", 0.1361, 0.6029, 0.4749], ["O", 0.5495, 0.7782, 0.9467], ["O", 0.1749, 0.1527, 0.8746], ["Hf", 0.8041, 0.0683, 0.686], ["O", 0.9483, 0.4064, 0.4784], ["O", 0.7939, 0.829, 0.8904], ["O", 0.8353, 0.5165, 0.5586], ["O", 0.2032, 0.8195, 0.7189], ["O", 0.6273, 0.6207, 0.4795], ["Hf", 0.2449, 0.6507, 0.6244], ["O", 0.0958, 0.6861, 0.8568], ["Mg", 0.3511, 0.8243, 0.6876], ["Mg", 0.6777, 0.4416, 0.8849], ["O", 0.7509, 0.0402, 0.5476], ["Hf", 0.4854, 0.6063, 0.8545], ["O", 0.4111, 0.7097, 0.6477], ["O", 0.8016, 0.3623, 0.7748], ["O", 0.8796, 0.9335, 0.8028], ["O", 0.6138, 0.1437, 0.4779], ["O", 0.5534, 0.2455, 0.7835], ["O", 0.5678, 0.1294, 0.5912], ["O", 0.3259, 0.8798, 0.8113], ["Mg", 0.7322, 0.6754, 0.5547], ["O", 0.6664, 0.7939, 0.7756], ["O", 0.5945, 0.5924, 0.5867], ["O", 0.1101, 0.6998, 0.5704], ["O", 0.0589, 0.4398, 0.5524], ["O", 0.4923, 0.9648, 0.5071], ["O", 0.3196, 0.6536, 0.8708], ["O", 0.4722, 0.4637, 0.5109], ["Mg", 0.152, 0.6575, 0.7224], ["Mg", 0.2319, 0.1673, 0.7423], ["Mg", 0.9639, 0.4177, 0.751], ["O", 0.0123, 0.9399, 0.8871], ["Mg", 0.5689, 0.261, 0.6359], ["O", 0.977, 0.9426, 0.495], ["O", 0.2078, 0.9667, 0.5561], ["O", 0.2223, 0.165, 0.6066], ["Hf", 0.9805, 0.8273, 0.8392], ["O", 0.3838, 0.9786, 0.6634], ["O", 0.9055, 0.3801, 0.9896], ["Mg", 0.4927, 0.7398, 0.5956], ["O", 0.4852, 0.8593, 0.7296], ["O", 0.1082, 0.8524, 0.8014], ["Mg", 0.6598, 0.2301, 0.551], ["O", 0.5144, 0.6048, 0.7228], ["O", 0.8747, 0.8824, 0.9997], ["O", 0.0912, 0.5766, 0.6343], ["O", 0.1518, 0.0302, 0.9604], ["O", 0.2237, 0.2673, 0.5108], ["Hf", 0.5815, 0.9789, 0.5647], ["O", 0.6153, 0.0348, 0.8877], ["O", 0.2705, 0.3801, 0.8567], ["O", 0.1126, 0.0463, 0.7403], ["O", 0.2223, 0.6134, 0.7752], ["O", 0.7151, 0.9578, 0.9542], ["O", 0.2395, 0.2454, 0.7932], ["Hf", 0.4648, 0.4691, 0.5746], ["O", 0.8084, 0.2805, 0.5879], ["Hf", 0.8682, 0.112, 0.589], ["O", 0.5472, 0.7844, 0.8556], ["O", 0.8643, 0.1664, 0.7356], ["O", 0.2801, 0.7697, 0.4961], ["O", 0.2683, 0.4826, 0.9395], ["Hf", 0.8594, 0.2874, 0.8301], ["O", 0.2726, 0.5643, 0.6882], ["Mg", 0.3862, 0.3742, 0.9039], ["O", 0.2331, 0.2471, 0.6912], ["Hf", 0.6275, 0.8686, 0.9016], ["O", 0.7607, 0.4566, 0.941], ["Hf", 0.9606, 0.058, 0.7686], ["Hf", 0.7455, 0.65, 0.7946], ["O", 0.9064, 0.9585, 0.7151], ["O", 0.425, 0.6872, 0.7972], ["O", 0.7187, 0.2518, 0.8735], ["Hf", 0.0365, 0.8278, 0.6047], ["O", 0.2112, 0.8182, 0.6293], ["O", 0.5955, 0.358, 0.5822], ["Mg", 0.7676, 0.8305, 0.6259], ["Mg", 0.6154, 0.74, 0.7168], ["Hf", 0.7025, 0.241, 0.7477], ["O", 0.9755, 0.7814, 0.661], ["Mg", 0.2203, 0.6395, 0.5307], ["Hf", 0.2696, 0.9943, 0.6139], ["O", 0.4392, 0.4823, 0.8116], ["O", 0.6242, 0.2004, 0.9666], ["Mg", 0.0774, 0.0491, 0.532], ["O", 0.654, 0.5656, 0.8357], ["Mg", 0.7193, 0.1278, 0.9252], ["Hf", 0.2398, 0.7275, 0.8213], ["O", 0.0523, 0.2596, 0.9533], ["O", 0.3536, 0.0553, 0.7498], ["Hf", 0.0619, 0.1104, 0.9154]]}, "structure_after_r2scan": {"lattice_angstrom": [[11.592, 0.0, 0.0], [0.0, 11.592, 0.0], [0.0, 0.0, 32.172]], "sites_fractional": [["Ge", 0.0135, 0.988, 0.4452], ["Ge", 0.2058, 0.2131, 0.4597], ["Ge", 0.0276, 0.4999, 0.4496], ["Ge", 0.2196, 0.7156, 0.4492], ["Ge", 0.5315, 0.0162, 0.4535], ["Ge", 0.7225, 0.2348, 0.4553], ["Ge", 0.525, 0.5014, 0.4629], ["Ge", 0.7224, 0.7207, 0.4565], ["Ge", 0.1298, 0.3626, 0.4068], ["Sn", 0.3701, 0.1237, 0.4124], ["Ge", 0.124, 0.8594, 0.4025], ["Sn", 0.3819, 0.6086, 0.4105], ["Ge", 0.6229, 0.3736, 0.4101], ["Sn", 0.8712, 0.1248, 0.4088], ["Ge", 0.6296, 0.8695, 0.4094], ["Sn", 0.8763, 0.6216, 0.4092], ["Ge", 0.0007, 0.2524, 0.3605], ["Ge", 0.2481, 0.9935, 0.3612], ["Ge", 0.997, 0.7477, 0.3584], ["Ge", 0.249, 0.4891, 0.3609], ["Ge", 0.4998, 0.2534, 0.3627], ["Ge", 0.7457, 0.9931, 0.3609], ["Ge", 0.5013, 0.752, 0.3625], ["Ge", 0.7453, 0.4929, 0.3617], ["Ge", 0.125, 0.125, 0.3168], ["Ge", 0.375, 0.375, 0.3168], ["Ge", 0.125, 0.625, 0.3168], ["Ge", 0.375, 0.875, 0.3168], ["Ge", 0.625, 0.125, 0.3168], ["Ge", 0.875, 0.375, 0.3168], ["Ge", 0.625, 0.625, 0.3168], ["Ge", 0.875, 0.875, 0.3168], ["Ge", 0.0041, 0.9959, 0.2732], ["Ge", 0.2459, 0.2541, 0.2732], ["Ge", 0.0041, 0.4959, 0.2732], ["Ge", 0.2459, 0.7541, 0.2732], ["Ge", 0.5041, 0.9959, 0.2732], ["Ge", 0.7459, 0.2541, 0.2732], ["Ge", 0.5041, 0.4959, 0.2732], ["Ge", 0.7459, 0.7541, 0.2732], ["Ge", 0.125, 0.375, 0.2267], ["Sn", 0.375, 0.125, 0.2267], ["Ge", 0.125, 0.875, 0.2267], ["Sn", 0.375, 0.625, 0.2267], ["Ge", 0.625, 0.375, 0.2267], ["Sn", 0.875, 0.125, 0.2267], ["Ge", 0.625, 0.875, 0.2267], ["Sn", 0.875, 0.625, 0.2267], ["Ge", 0.0041, 0.2541, 0.1802], ["Ge", 0.2459, 0.9959, 0.1802], ["Ge", 0.0041, 0.7541, 0.1802], ["Ge", 0.2459, 0.4959, 0.1802], ["Ge", 0.5041, 0.2541, 0.1802], ["Ge", 0.7459, 0.9959, 0.1802], ["Ge", 0.5041, 0.7541, 0.1802], ["Ge", 0.7459, 0.4959, 0.1802], ["Ge", 0.125, 0.125, 0.1366], ["Ge", 0.375, 0.375, 0.1366], ["Ge", 0.125, 0.625, 0.1366], ["Ge", 0.375, 0.875, 0.1366], ["Ge", 0.625, 0.125, 0.1366], ["Ge", 0.875, 0.375, 0.1366], ["Ge", 0.625, 0.625, 0.1366], ["Ge", 0.875, 0.875, 0.1366], ["Ge", 0.0011, 0.9994, 0.0926], ["Ge", 0.2505, 0.2505, 0.0928], ["Ge", 0.0064, 0.4976, 0.0907], ["Ge", 0.2494, 0.7469, 0.091], ["Ge", 0.4958, 0.0018, 0.0939], ["Ge", 0.7475, 0.2547, 0.0931], ["Ge", 0.5054, 0.5031, 0.0914], ["Ge", 0.7428, 0.7503, 0.0919], ["Ge", 0.1439, 0.3788, 0.0464], ["Sn", 0.3715, 0.1229, 0.0419], ["Ge", 0.1253, 0.8748, 0.0493], ["Sn", 0.3798, 0.6232, 0.038], ["Ge", 0.6244, 0.3744, 0.0478], ["Sn", 0.8724, 0.1287, 0.0434], ["Ge", 0.6026, 0.8689, 0.0506], ["Sn", 0.8674, 0.6193, 0.0419], ["Ge", 0.0048, 0.2756, 0.0041], ["Ge", 0.2395, 0.983, 0.9981], ["Ge", 0.9844, 0.7784, 0.0044], ["Ge", 0.2987, 0.4504, 0.9922], ["Ge", 0.5116, 0.2566, 0.0001], ["Ge", 0.7382, 0.9749, 0.009], ["Ge", 0.4659, 0.7973, 0.994], ["Ge", 0.7621, 0.4624, 0.9957], ["Hf", 0.8677, 0.623, 0.6851], ["O", 0.8663, 0.7572, 0.5873], ["Mg", 0.0567, 0.8955, 0.6944], ["O", 0.834, 0.486, 0.6496], ["O", 0.8308, 0.4401, 0.8652], ["Hf", 0.1203, 0.2963, 0.8377], ["O", 0.4765, 0.1997, 0.679], ["O", 0.8033, 0.5881, 0.7416], ["Hf", 0.3817, 0.5617, 0.7498], ["Mg", 0.5249, 0.5818, 0.6637], ["O", 0.9867, 0.1822, 0.5488], ["Mg", 0.1874, 0.5471, 0.8944], ["O", 0.9867, 0.3134, 0.7023], ["Hf", 0.9211, 0.397, 0.9189], ["Mg", 0.8743, 0.3076, 0.6562], ["O", 0.9195, 0.1314, 0.6479], ["O", 0.7696, 0.7607, 0.5056], ["O", 0.9682, 0.958, 0.5751], ["Hf", 0.0961, 0.1632, 0.6589], ["O", 0.3131, 0.3692, 0.5783], ["O", 0.6435, 0.0419, 0.7223], ["O", 0.3804, 0.3923, 0.7368], ["O", 0.4249, 0.4637, 0.6418], ["O", 0.7215, 0.7263, 0.6742], ["O", 0.0559, 0.3016, 0.6237], ["Hf", 0.9061, 0.3497, 0.537], ["Mg", 0.0933, 0.4172, 0.6736], ["O", 0.6359, 0.8148, 0.5792], ["O", 0.8814, 0.087, 0.9326], ["Mg", 0.7231, 0.4557, 0.6021], ["O", 0.4028, 0.3425, 0.9726], ["O", 0.1219, 0.0828, 0.4683], ["O", 0.4462, 0.257, 0.8538], ["O", 0.9647, 0.2653, 0.8798], ["Mg", 0.8595, 0.8778, 0.5334], ["O", 0.3501, 0.8891, 0.9776], ["O", 0.8683, 0.6937, 0.8223], ["O", 0.4196, 0.9021, 0.5787], ["Hf", 0.8826, 0.9112, 0.9321], ["O", 0.7546, 0.989, 0.6297], ["Hf", 0.1694, 0.2877, 0.5713], ["O", 0.0157, 0.5505, 0.7121], ["O", 0.5021, 0.4839, 0.8939], ["O", 0.7327, 0.1558, 0.8041], ["O", 0.3535, 0.6175, 0.5734], ["O", 0.0226, 0.5167, 0.9028], ["O", 0.9968, 0.4119, 0.8105], ["Hf", 0.5843, 0.157, 0.8404], ["Mg", 0.3725, 0.3343, 0.6787], ["Mg", 0.3374, 0.899, 0.5244], ["O", 0.0011, 0.7868, 0.9506], ["Mg", 0.007, 0.5455, 0.5869], ["O", 0.106, 0.9739, 0.6432], ["Hf", 0.4769, 0.8563, 0.7961], ["O", 0.9821, 0.1823, 0.8057], ["Mg", 0.9605, 0.5583, 0.8451], ["O", 0.7535, 0.2884, 0.5055], ["Hf", 0.4588, 0.0507, 0.7092], ["Hf", 0.396, 0.3187, 0.7965], ["Mg", 0.2197, 0.953, 0.7619], ["O", 0.5546, 0.0055, 0.8075], ["Mg", 0.7045, 0.9761, 0.7795], ["O", 0.7207, 0.2363, 0.6796], ["O", 0.1331, 0.5994, 0.4754], ["O", 0.5432, 0.7828, 0.9477], ["O", 0.1623, 0.1557, 0.8706], ["Hf", 0.7971, 0.0517, 0.686], ["O", 0.944, 0.4053, 0.4793], ["O", 0.7805, 0.8372, 0.8908], ["O", 0.8409, 0.5016, 0.5609], ["O", 0.1898, 0.8258, 0.7219], ["O", 0.6238, 0.6143, 0.4758], ["Hf", 0.2781, 0.6225, 0.6327], ["O", 0.0792, 0.7046, 0.8455], ["Mg", 0.3378, 0.813, 0.6884], ["Mg", 0.6662, 0.4394, 0.8848], ["O", 0.753, 0.0174, 0.5444], ["Hf", 0.4768, 0.6036, 0.8517], ["O", 0.4397, 0.7193, 0.6493], ["O", 0.7904, 0.3576, 0.7723], ["O", 0.8554, 0.9441, 0.8029], ["O", 0.6143, 0.1346, 0.4739], ["O", 0.5429, 0.2404, 0.7776], ["O", 0.5726, 0.1199, 0.5858], ["O", 0.3097, 0.881, 0.8081], ["Mg", 0.7393, 0.6638, 0.5566], ["O", 0.6533, 0.8001, 0.7731], ["O", 0.5992, 0.5825, 0.5933], ["O", 0.0843, 0.6884, 0.5679], ["O", 0.0627, 0.4168, 0.5524], ["O", 0.4922, 0.9561, 0.5028], ["O", 0.307, 0.647, 0.8674], ["O", 0.4899, 0.4479, 0.5122], ["Mg", 0.141, 0.66, 0.7232], ["Mg", 0.2124, 0.1969, 0.7388], ["Mg", 0.9457, 0.4208, 0.7488], ["O", 0.9994, 0.9482, 0.886], ["Mg", 0.5903, 0.2232, 0.6355], ["O", 0.9739, 0.9298, 0.4927], ["O", 0.2046, 0.9564, 0.5536], ["O", 0.2141, 0.1426, 0.6096], ["Hf", 0.9641, 0.844, 0.8362], ["O", 0.3694, 0.9742, 0.6642], ["O", 0.8999, 0.3853, 0.9878], ["Mg", 0.4893, 0.7368, 0.5922], ["O", 0.4638, 0.8687, 0.7312], ["O", 0.0747, 0.9087, 0.7953], ["Mg", 0.6499, 0.24, 0.5513], ["O", 0.5315, 0.6064, 0.7236], ["O", 0.8669, 0.8864, 0.9995], ["O", 0.1334, 0.5346, 0.6317], ["O", 0.1487, 0.0369, 0.9589], ["O", 0.2169, 0.2443, 0.5121], ["Hf", 0.5836, 0.9697, 0.5593], ["O", 0.601, 0.0408, 0.8882], ["O", 0.2298, 0.3985, 0.8662], ["O", 0.1018, 0.0704, 0.7262], ["O", 0.2167, 0.6116, 0.7749], ["O", 0.7057, 0.9652, 0.9549], ["O", 0.2295, 0.2714, 0.7907], ["Hf", 0.4589, 0.4597, 0.5763], ["O", 0.8016, 0.2657, 0.5875], ["Hf", 0.8611, 0.0942, 0.5869], ["O", 0.5344, 0.7868, 0.8563], ["O", 0.8443, 0.1424, 0.7384], ["O", 0.2775, 0.764, 0.4968], ["O", 0.2614, 0.4882, 0.943], ["Hf", 0.8476, 0.2877, 0.8286], ["O", 0.2885, 0.6138, 0.6969], ["Mg", 0.373, 0.3745, 0.9019], ["O", 0.2141, 0.2742, 0.6856], ["Hf", 0.6155, 0.8742, 0.9018], ["O", 0.7515, 0.4624, 0.9409], ["Hf", 0.9644, 0.0468, 0.7679], ["Hf", 0.7312, 0.6543, 0.7911], ["O", 0.9023, 0.9429, 0.7144], ["O", 0.4208, 0.6887, 0.7948], ["O", 0.7027, 0.2569, 0.8741], ["Hf", 0.0317, 0.8126, 0.6055], ["O", 0.2212, 0.7897, 0.6278], ["O", 0.5882, 0.3501, 0.5923], ["Mg", 0.7478, 0.8205, 0.625], ["Mg", 0.5969, 0.7628, 0.7145], ["Hf", 0.6975, 0.2362, 0.7454], ["O", 0.9811, 0.7541, 0.6627], ["Mg", 0.2132, 0.6438, 0.5342], ["Hf", 0.2661, 0.9695, 0.612], ["O", 0.4213, 0.4807, 0.8094], ["O", 0.6144, 0.2086, 0.9663], ["Mg", 0.0715, 0.0346, 0.5302], ["O", 0.6417, 0.5666, 0.832], ["Mg", 0.7091, 0.1346, 0.9251], ["Hf", 0.2347, 0.7249, 0.8194], ["O", 0.0471, 0.2663, 0.9514], ["O", 0.3356, 0.082, 0.7481], ["Hf", 0.0545, 0.1154, 0.9133]]}, "definitions": "The barrier for holes is the channel's valence edge less the insulator's, and that for electrons is the insulator's conduction edge less the channel's. By our own rule, the glass's valence edge passes over one filled level for every 20 anions, which in oxides usually puts it 0.2 to 0.7 eV under the highest, and with nitrogen can put it further. Its conduction edge passes over up to as many empty levels that are spread over fewer than ten atoms.", "notes_on_the_results": {"caveats": ["The channel has next to no gap in this calculation, and any that the real one has would lower the barrier for electrons."]}, "run_times": ["r²SCAN and HSE06 on the channel's crystal in our DFT code (8 atoms): 55 s on 16 vCPUs (Intel Xeon).", "melt, quench and vibrations of the glass with PET-MAD, 6 runs (110 atoms): 1,648 to 2,528 s each on 4 vCPUs (AMD EPYC).", "r²SCAN relaxation of the glass in our DFT code, 6 runs (110 atoms): 123 to 495 s each on 16 vCPUs (AMD EPYC, Intel Xeon).", "levels of the glass in our DFT code, once with HSE06 and twice with dielectric-dependent PBE0, 6 runs (110 atoms): 381 to 506 s each on 16 vCPUs (AMD EPYC).", "melt and quench of the insulator on the channel with PET-MAD, 10 runs (244 atoms): 946 to 1,905 s each on 16 vCPUs (AMD EPYC, Intel Xeon).", "r²SCAN relaxation of the stack in our DFT code, 10 runs (244 atoms): 389 to 676 s each on 16 vCPUs (AMD EPYC, Intel Xeon)."]}